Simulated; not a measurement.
{"formula": "Pt2NbAl", "space_group": "P4/mmm", "property": "electric field gradients and quadrupole couplings", "method": {"name": "r²SCAN", "program": "dft", "known_error": "These runs use's own PAW data, which differ from the ground state's."}, "notes": ["The gradients are for atoms at rest. Vzz is the tensor's principal value of largest size. A coupling is the size of eQVzz/h, for the isotope's tabulated quadrupole moment Q (Stone, IAEA, INDC(NDS)-0833, 2021).", "Spin–orbit coupling is left out, which can move the gradients at and beside Pt. In our tests it moved some heavy elements' by next to nothing, and Bi's in Bi₂Se₃ by over half.", "We haven't compared a gradient at Pt with measurement, so the known error doesn't cover it."], "caution": "Some of these results are doubtful; see the notes after them.", "values": {"sites": {"Pt": {"Vzz_1e21_V_per_m2": 2.44, "asymmetry": 0.0, "Vzz_axis": "along c"}, "Nb": {"Vzz_1e21_V_per_m2": -0.24, "asymmetry": 0.0, "isotope": "93Nb", "quadrupole_coupling_size_MHz": 1.88, "highest_NQR_line_MHz": 0.314}, "Al": {"Vzz_1e21_V_per_m2": -0.08, "asymmetry": 0.0, "isotope": "27Al", "quadrupole_coupling_size_MHz": 0.275, "highest_NQR_line_MHz": 0.082}}}, "structure": {"cell": {"a": 2.872, "c": 7.38}, "sites": [["Pt", "2g", 0, 0, 0.2788], ["Nb", "1c", 0.5, 0.5, 0], ["Al", "1d", 0.5, 0.5, 0.5]], "relaxed_in": "r²SCAN", "starting_structure": "a calculated one from the Alexandria database"}, "ground_state": {"method": "r²SCAN", "program": "dft", "energy_above_hull_meV_per_atom": 31, "magnetic_order": "none"}, "notes_on_the_results": {"notes": ["By Löwdin's projections in the DFT code, Pt's d orbitals hold 8.98 electrons, and dxy + dx²−y² − (dxz + dyz)/2 − dz² is 0.00, with z along the axis of Vzz. These counts move charge from anions to cations, so they compare only between sites with like neighbours, and to about 0.03 electron. A positive imbalance makes Vzz more positive, but uneven p orbitals, which aren't counted, often outweigh it.", "The gradient at Pt is what is left of large parts that cancel.", "At Nb and Al, a coarser mesh of k-points may change the gradient by up to a quarter, or by 0.04 × 10²¹ V/m² where it is small."]}, "run_times": {"this_property": ["r²SCAN single point with electric field gradients (4 atoms, 16,820 k-points): 57 s on 4 vCPUs (Intel Xeon).", "r²SCAN single point with electric field gradients on a coarser k-mesh as a check (4 atoms, 6,272 k-points): 46 s on 4 vCPUs (Intel Xeon).", "r²SCAN single point (4 atoms, 3,468 k-points): 11 s on 4 vCPUs (AMD EPYC).", "Together these used 7.6 vCPU-minutes."]}}